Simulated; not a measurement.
{"formula": "RbSO4F", "space_group": "P-1", "property": "band gap under pressure", "method": {"name": "r²SCAN, from cells of slightly less and more volume with the shape and atoms relaxed, at 0 K", "program": "dft", "known_error": "In our tests of r²SCAN on nine mostly stiff crystals without moments, the gap's dE/d ln V was on average 1.0 eV from the measured one and its dE/dP 7 meV per GPa, though a soft crystal's error per GPa can be many times that."}, "notes": ["The remaining notes are on the crystal's structure and ground state.", "The gap in r²SCAN is typically 20 to 30% too narrow, by our tests."], "caution": "Some of these results are doubtful; see the notes after them.", "structure": {"cell": {"a": 5.497, "b": 5.559, "c": 7.539, "alpha": 100.77, "beta": 105.89, "gamma": 93.71}, "sites": [["Rb", "2i", 0.1065, 0.3406, 0.2413], ["S", "2i", 0.3829, 0.225, 0.7887], ["O", "2i", 0.1652, 0.181, 0.8557], ["O", "2i", 0.3439, 0.3786, 0.6508], ["O", "2i", 0.369, 0.7305, 0.073], ["O", "2i", 0.4311, 0.9491, 0.68], ["F", "2i", 0.2046, 0.8539, 0.5213]], "relaxed_in": "r²SCAN", "starting_structure": "a calculated one from the Materials Project"}, "values": {"gap_slope_with_pressure_meV_per_GPa": -9.6, "gap_slope_with_log_volume_eV": 0.17, "least_direct_gap_slope_with_log_volume_eV": 0.19, "hydrostatic_bulk_modulus_GPa": 18.0}, "ground_state": {"method": "r²SCAN", "program": "dft", "energy_above_hull_meV_per_atom": 287, "band_gap_eV": 3.53, "magnetic_order": "none"}, "notes_on_the_results": {"notes": ["With 2% less and more volume (steps of 0.02 in ln V), and the shape and atoms relaxed, the pressure changes by +0.38 and −0.33 GPa, which is a bulk modulus of 18.0 GPa. Each 1% of volume changes a by 0.23%, b by 0.47% and c by 0.39%, and the angles too.", "The r²SCAN gap changes by −4 meV when squeezed and by +3 meV when stretched, so dE/d ln V is 0.17 eV and dE/dP is −9.6 meV per GPa.", "The gap stays direct, so the least direct gap has nearly the same slope.", "A slope of under 1 eV in the volume is within the method's error, so even its sign is unsure."]}, "run_times": {"this_property": ["r²SCAN relaxation in a fixed cell, 11 runs (14 atoms, 210 k-points): from 15 s (2 steps) to 44 s (9 steps) on 16 vCPUs (AMD EPYC), summing to 5.2 min.", "r²SCAN single point with band energies, 3 runs (14 atoms, 48 k-points): from 7 s (bands at 55 k-points) to 9 s (bands at 90 k-points) on 16 vCPUs (AMD EPYC), summing to 24 s.", "Together these used 90 vCPU-minutes."]}}